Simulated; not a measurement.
{"formula": "SrPtSn4", "space_group": "Cmcm", "property": "optical response and colour of a metal", "method": {"name": "r²SCAN", "program": "dft", "known_error": "In our tests on 21 metals, its reflectance near 633 nm missed the measured one by 4 percentage points in the median, but by 19 to 28 in copper, TiN and AuAl₂, and in an earlier test by 38 in VN."}, "notes": ["The spectrum is that of independent particles, without local fields or spin–orbit coupling. The free electrons' damping isn't calculated, but taken as 0.1 eV. The transitions between bands are smeared by 0.1 eV, and their lifetimes, which would smooth peaks and dips, are left out.", "A reflectance is a flat surface's at normal incidence, and the colour is that of its mirror reflection in daylight. They and ε are means over polarisations. The film is free-standing and has that mean ε, and the sunlight is AM1.5G. The sphere is far smaller than the wavelength, and a value for a range is a mean over photon energy.", "The lowest plasmon is taken as the first energy at which ε₁ rises through zero with an ε₂ under 2, or under 5 if that zero is sharp. The strongest peak of energy loss can lie far higher. Over 8 eV ε₁ often grazes zero, so the plasmon can be many eV wide, and another zero could have counted. Its energy hasn't been tested against measurement.", "The remaining notes are on the crystal's structure and ground state.", "r²SCAN puts grey tin, the reference for Sn, about 0.1 eV per atom too far below white tin, the metal (against the real difference in Mehl et al., arXiv:2010.07168). So a metal's formation energy can be about 0.1 eV too high for each Sn atom, as our fit to measured intermetallics also finds, with a wide scatter. That changes its energy above the hull only where elemental Sn is a competing phase."], "values": {"unscreened_plasma_energy_of_free_electrons_eV": 4.49, "least_unscreened_plasma_energy_over_polarisations_eV": 4.11, "polarisation_of_plasmon_and_onset": "along c", "lowest_plasmon_eV": 13.49, "interband_onset_eV": null, "reflectance_percent": {"450 nm": 62, "550 nm": 64, "633 nm": 66, "650 nm": 67}, "permittivity_at_633_nm": {"ε1": -11, "ε2": 22}, "interband_ε2": {"0.5 eV": 107, "0.75 eV": 61, "1 eV": 43, "1.25 eV": 32, "1.5 eV": 29, "2 eV": 21, "3 eV": 12, "5 eV": 6.3}, "plasmonic_quality_−ε1/ε2_at_633_nm": 0.51, "colour_CIELAB": {"L*": 84, "a*": 2, "b*": 2, "C*": 3}, "sunlight_absorbed_by_an_opaque_piece_percent": 32, "daylight_through_a_10_nm_film_percent": 21, "width_of_hyperbolic_range_eV": 0.0, "absorption_of_a_small_sphere_in_water_um2_per_um3": {"400 to 700 nm": 15, "700 to 1350 nm": 4.0}, "mean_interband_ε2_from_800_to_2500_nm": 49}, "structure": {"cell": {"a": 4.532, "b": 18.511, "c": 7.403}, "sites": [["Sr", "4c", 0, 0.3802, 0.25], ["Pt", "4c", 0, 0.7094, 0.25], ["Sn", "4a", 0, 0, 0], ["Sn", "4c", 0, 0.5639, 0.25], ["Sn", "8f", 0, 0.1889, 0.0358]], "relaxed_in": "r²SCAN", "starting_structure": "a calculated one from the Alexandria database"}, "ground_state": {"method": "r²SCAN", "program": "dft", "energy_above_hull_meV_per_atom": 73, "magnetic_order": "none"}, "notes_on_the_results": {"notes": ["The free electrons' plasma energy is 4.49 eV (4.6 along a, 4.1 along b and 4.7 along c). The plasmon is given for light polarised along c, where the crystal conducts best. With the transitions between bands, the lowest plasmon lies at 13.49 eV, where that polarisation's ε₁ rises through zero and ε₂, with the free electrons' part, is 0.51.", "For light polarised along c, the ε₂ of the transitions between bands is already over 1 at 0.3 eV, the lowest energy that is looked at, so no onset is given. A clear window, in which it stays under 1 just above the plasmon, is looked for only where the plasmon lies under 5 eV.", "At 633 nm, depending on the polarisation, it reflects 66% along a, 65% along b and 68% along c, a contrast of 3 points.", "The absorption of a small sphere of it in water has no strong, clear peak between 0.5 and 5 eV, but rises to 83 μm² per μm³ by 5 eV. The sphere's plasmon needs ε₁ near −3.5 and a small ε₂."]}, "run_times": {"this_property": ["r²SCAN single point with independent-particle optics (12 atoms, 200 k-points, 100-point k-mesh for the optics, 192 bands, k·p interpolation between the k-points): 2.4 min on 4 vCPUs (AMD EPYC)."]}}